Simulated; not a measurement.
{"formula": "Ca2Ni2Ge2N", "space_group": "C2/m", "property": "electric field gradients and quadrupole couplings", "method": {"name": "r²SCAN", "program": "our DFT code", "known_error": "In our tests on 74 crystals, 83 quadrupole couplings of various elements lay typically 10% from the measured ones, and within 25% four times in five, though small ones can be far off."}, "notes": ["The gradients are for atoms at rest. Vzz is the tensor's principal value of largest size. A coupling is the size of eQVzz/h, for the isotope's tabulated quadrupole moment Q (Stone, IAEA, INDC(NDS)-0833, 2021).", "The gradient at Ni is less sure than the known error says. In our repeats of gradients over 0.3 × 10²¹ V/m² that passed our other checks, our DFT code's and VASP's sizes differed by over a quarter at 17 of 48 sites of Ni and 12 of 44 of Ir, against 4% of all others."], "caution": "Some of these results are doubtful; see the notes after them.", "structure": {"cell": {"a": 11.234, "b": 3.896, "c": 6.963, "beta": 131.14}, "sites": [["Ca", "4i", 0.4394, 0, 0.7175], ["Ni", "4i", 0.1939, 0, 0.0982], ["Ge", "4i", 0.1559, 0, 0.7136], ["N", "2a", 0, 0, 0]], "relaxed_in": "r²SCAN", "starting_structure": "a guess, made by putting other elements into a structure that a learned potential had relaxed, and scaling its cell"}, "values": {"sites": {"Ca": {"Vzz_1e21_V_per_m2": -1.53, "asymmetry": 0.9, "isotope": "43Ca", "quadrupole_coupling_size_MHz": 1.51, "highest_NQR_line_MHz": 0.295}, "Ni": {"Vzz_1e21_V_per_m2": -1.05, "asymmetry": 0.97, "isotope": "61Ni", "quadrupole_coupling_size_MHz": 4.11, "highest_NQR_line_MHz": 2.36}, "Ge": {"Vzz_1e21_V_per_m2": 7.62, "asymmetry": 0.41, "isotope": "73Ge", "quadrupole_coupling_size_MHz": 36.1, "highest_NQR_line_MHz": 5.93}, "N": {"Vzz_1e21_V_per_m2": -1.15, "asymmetry": 0.82, "Vzz_axis": "along b", "isotope": "14N", "quadrupole_coupling_size_MHz": 0.57, "highest_NQR_line_MHz": 0.545}}}, "ground_state": {"method": "r²SCAN", "program": "our DFT code", "energy_above_hull_meV_per_atom": 78, "magnetic_order": "none"}, "notes_on_the_results": {"notes": ["By Löwdin's projections, N's p orbital along the axis of Vzz holds 1.47 electrons, and the two across it 1.41 each on average. These counts move charge from anions to cations, so they compare only between sites with like neighbours, and to about 0.03 electron. In our tests an imbalance of under 0.2 electron followed the gradient poorly.", "At Ca, Ni and Ge, a coarser mesh of k-points may change the gradient by up to a quarter, or by 0.04 × 10²¹ V/m² where it is small.", "Where the asymmetry is near 1, Vzz's sign and axis say little."]}, "run_times": {"this_property": ["Our DFT code, r²SCAN single point with electric field gradients, 2 runs (7 atoms): 26 s (1,728 k-points) and 31 s (3,600 k-points) on 16 vCPUs (AMD EPYC).", "Our DFT code, r²SCAN single point (7 atoms, 756 k-points): 38 s on 4 vCPUs (AMD EPYC).", "Together these used 18 vCPU-minutes."]}}